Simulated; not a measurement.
{"formula": "YCu4Au", "space_group": "F-43m", "property": "surface energy and work function", "of": {"face": "(1 1 0)", "termination": "half a plane of Cu, with YCu2Au at 1.26 Å beneath it as cut"}, "method": {"name": "r²SCAN on a slab", "program": "dft", "known_error": "In our r²SCAN tests, work functions were 0.2 eV too low on average and up to 0.7 (37 faces of 16 crystals), and five elements' mean surface energies within 21% of measurement; compounds' are untested."}, "notes": ["The surface stress is rough: in our test on one face of a metal, it went from 0.8 to 1.9 N/m with the mesh and the thickness.", "The cut leaves half of one plane on each side, and a face that ends in a whole plane can have very different values.", "The cut breaks 22.6 Cu–Au (2.93 Å), 17.0 Cu–Cu (2.48 Å), 17.0 Y–Cu (2.93 Å) and 5.7 Y–Au (3.06 Å) bonds per nm², for the two new faces together.", "The slab is bare and stoichiometric. A learned potential (PET-OMat) chose its cut and starting positions, from which r²SCAN relaxed it. A reconstruction may have been missed, and no other thickness was tried.", "The values leave out spin–orbit coupling."], "structure": {"cell": {"a": 7.068}, "sites": [["Y", "4a", 0, 0, 0], ["Cu", "16e", 0.624, 0.624, 0.624], ["Au", "4c", 0.25, 0.25, 0.25]], "relaxed_in": "r²SCAN", "starting_structure": "a calculated one from the Open Quantum Materials Database", "slab": {"atoms": 30, "thickness_A": 12.5, "surface_cell": {"a": 5.0, "b": 7.07, "gamma": 90.0}}}, "values": {"surface_energy_J_per_m2": 1.64, "work_function_eV": 4.15, "tensile_surface_stress_averaged_over_directions_N_per_m": 1.3, "outer_atoms_move_out_from_slab_middle_A": {"Cu": -0.17}}, "ground_state": {"method": "r²SCAN", "program": "dft", "energy_above_hull_meV_per_atom": 0, "magnetic_order": "none"}, "notes_on_the_results": {"notes": ["Another cut of this face gives 1.63 J/m², as the mean of its two sides."]}, "run_times": {"this_property": ["The learned potential PET-OMat, first guess at the structure, which DFT may not use (6 atoms): 10 s on 4 vCPUs (Intel Xeon).", "The learned potential PET-OMat, screening and relaxations of candidate slabs, 3 runs (at most 112 atoms): from 58 s (1 face) to 3.0 min (7 faces) on 16 vCPUs (AMD EPYC), summing to 5.0 min.", "r²SCAN relaxation in a fixed cell, 7 runs (cell with vacuum): from 14 s (24 atoms, 64 k-points, 4 steps) to 98 s (48 atoms, 32 k-points, 4 steps) on 16 vCPUs, summing to 5.2 min.", "r²SCAN single point, 9 runs: from 13 s (24 atoms, 121 k-points, cell with vacuum) to 1.7 min (48 atoms, 64 k-points, cell with vacuum) on 16 vCPUs, summing to 8.2 min.", "r²SCAN single point, 3 runs (6 atoms): from 49 s (1,936 k-points) to 1.7 min (2,288 k-points) on 4 vCPUs (AMD EPYC), summing to 3.4 min.", "Together these used 5.1 vCPU-hours.", "These runs were for 7 cuts of its faces together."]}}